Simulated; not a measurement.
{"formula": "RhGeSbO6", "space_group": "P-31c", "property": "band gap under pressure", "method": {"name": "r²SCAN, from cells of slightly less and more volume with the shape and atoms relaxed, at 0 K", "program": "dft", "known_error": "In our tests of r²SCAN on nine mostly stiff crystals without moments, the gap's dE/d ln V was on average 1.0 eV from the measured one and its dE/dP 7 meV per GPa, though a soft crystal's error per GPa can be many times that."}, "notes": ["The slopes leave out spin–orbit coupling, which can change them.", "The remaining notes are on the crystal's structure and ground state.", "In our tests on compounds of Rh, Ir, Pd, Pt or Au with oxygen or a halogen, the gap in r²SCAN was typically 30 to 50% narrower than HSE06's, which may itself be too wide."], "values": {"gap_slope_with_pressure_meV_per_GPa": 19.0, "gap_slope_with_log_volume_eV": -3.95, "least_direct_gap_slope_with_log_volume_eV": -4.26, "hydrostatic_bulk_modulus_GPa": 208}, "structure": {"cell": {"a": 5.024, "c": 8.596}, "sites": [["Rh", "2b", 0, 0, 0], ["Ge", "2c", "1/3", "2/3", 0.25], ["Sb", "2d", "2/3", "1/3", 0.25], ["O", "12i", 0.0133, 0.3553, 0.1297]], "relaxed_in": "r²SCAN", "starting_structure": "a calculated one from the Alexandria database"}, "ground_state": {"method": "r²SCAN", "program": "dft", "energy_above_hull_meV_per_atom": 93, "band_gap_eV": 1.33, "band_gap_with_spin_orbit_eV": 1.34, "magnetic_order": "none"}, "notes_on_the_results": {"notes": ["With 2% less and more volume (steps of 0.02 in ln V), and the shape and atoms relaxed, the pressure changes by +4.35 and −3.97 GPa, which is a bulk modulus of 208 GPa. Each 1% of volume changes a by 0.22% and c by 0.56%.", "The r²SCAN gap changes by +80 meV when squeezed and by −78 meV when stretched, so dE/d ln V is −3.95 eV and dE/dP is 19.0 meV per GPa.", "The least direct gap changes by +87 meV when squeezed and by −84 meV when stretched, so its dE/d ln V is −4.26 eV and its dE/dP is 20.5 meV per GPa."]}, "run_times": {"this_property": ["r²SCAN relaxation in a fixed cell, 5 runs (18 atoms, 320 k-points): from 7 s (2 steps) to 15 s (4 steps) on 16 vCPUs (Intel Xeon), summing to 50 s.", "r²SCAN single point with band energies, 3 runs (18 atoms, 75 k-points, bands at 26 k-points): 13 to 14 s each on 4 vCPUs (Intel Xeon), summing to 41 s.", "Together these used 16 vCPU-minutes."]}}